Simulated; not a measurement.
{"formula": "Sr6Au5", "space_group": "Immm", "property": "relaxed structure and formation energy", "method": {"name": "r²SCAN", "program": "dft", "known_error": "On alloys and other crystals with few anions or none in our tests, it missed measured formation enthalpies by 0.05 eV per atom and volumes by 1.5% on average. Its competing phases and elements may have used any of our builds. Put on one zero, their energies agreed within 0.13 meV per atom in nine of ten, but about one magnetic run in fifty ended in another state."}, "notes": ["A learned potential took the relaxation's first steps, and DFT finished it. No distortion of lower symmetry was looked for, except any that an order of spins or orbitals brings, so the crystal may be unstable against one.", "The values with spin–orbit coupling rest on a further run, with no atom moved. All the others leave it out.", "The hull is built from a list of measured and predicted phases of these elements, in the same method. Most of those were relaxed by a learned potential and then loosely by DFT, which in a few left the potential's cell as it was.", "In our tests the cohesive energies of 22 transition metals missed by 0.4 eV per atom on average, and a compound carries its elements' errors in proportion.", "The states at the Fermi level are averaged over about 0.1 eV.", "A label such as Sr1 counts that element's sites, in the structure's order.", "The formation energy is relative to fcc Sr (ferromagnetic in r²SCAN, unlike the real metal; the moments lower that metal by about 8 meV per Sr atom) and fcc Au.", "Our list of phases has no other structure of this formula, so none was compared."], "structure": {"cell": {"a": 5.365, "b": 7.631, "c": 16.172}, "sites": [["Sr", "4g", 0, 0.2449, 0], ["Sr", "8l", 0, 0.2527, 0.3316], ["Au", "2b", 0, 0.5, 0.5], ["Au", "4i", 0, 0, 0.1671], ["Au", "4j", 0.5, 0, 0.3372]], "relaxed_in": "r²SCAN", "before_relaxation": {"source": "a calculated one from the Alexandria database", "space_group": "Immm", "cell": {"a": 5.429, "b": 7.698, "c": 16.35}, "sites": [["Sr", "4g", 0, 0.2444, 0], ["Sr", "8l", 0, 0.2529, 0.3317], ["Au", "2b", 0, 0.5, 0.5], ["Au", "4i", 0, 0, 0.1677], ["Au", "4j", 0.5, 0, 0.3386]]}}, "values": {"formation_energy_eV_per_atom": -0.702, "energy_above_hull_meV_per_atom": 62, "cohesive_energy_eV_per_atom": 3.24, "band_gap_eV": 0.0, "states_at_fermi_level_per_eV_per_atom": 0.72, "unenhanced_sommerfeld_coefficient_mJ_per_K2_per_mol_of_atoms": 1.71, "density_g_per_cm3": 7.58, "volume_Å3_per_atom": 30.1, "magnetic_order": "none", "formation_energy_with_spin_orbit_eV_per_atom": -0.704, "band_gap_with_spin_orbit_eV": 0.0, "states_at_fermi_level_with_spin_orbit_per_eV_per_atom": 0.71, "dimensions_of_bonding": 3, "is_polar": false, "nearest_neighbours_Å": {"Sr–Au": 3.27}, "neighbours": {"Sr1": "6 Au (4 at 3.27 and 2 at 3.29 Å) and 6 Sr (1 at 3.74, 4 at 3.82 and 1 at 3.89 Å)", "Sr2": "7 Au at 3.28 to 3.32 Å and 6 Sr at 3.76 to 3.86 Å", "Au1": "8 Sr (4 at 3.27 and 4 at 3.31 Å)", "Au2": "8 Sr (4 at 3.28 and 4 at 3.29 Å) [cube]", "Au3": "8 Sr (2 at 3.27, 4 at 3.31 and 2 at 3.32 Å)"}, "shortest_distances_of_other_pairs_Å": {"Au–Au": 3.81}, "lowest_mixture_of_other_formulas": [{"formula": "Sr5Au4", "space_group": "Pnma", "share_of_atoms": 0.818, "formation_energy_eV_per_atom": -0.751, "structure_is_by_analogy": true}, {"formula": "SrAu", "space_group": "P2_1/m", "share_of_atoms": 0.182, "formation_energy_eV_per_atom": -0.822, "structure_is_from": "the Materials Project"}], "energy_above_that_mixture_meV_per_atom": 62}, "notes_on_the_results": {"notes": ["The relaxed crystal is itself among the listed phases, one from Alexandria.", "No lower state came from starting with parallel or opposed spins."]}, "run_times": {"relaxation_and_ground_state": ["The learned potential PET-MAD, first guess at the structure, which DFT may not use (11 atoms): 7 s on 4 vCPUs (AMD EPYC).", "r²SCAN single point, 11 runs (11 atoms): from 9 s (120 k-points, light settings) to 57 s (120 k-points, spin-polarised, light settings) on 4 vCPUs (Intel Xeon), summing to 6.2 min.", "r²SCAN relaxation (11 atoms, 135 k-points, 4 steps): 10 s on 16 vCPUs (Intel Xeon).", "r²SCAN single point with band energies (11 atoms, 135 k-points, bands at 110 k-points): 18 s on 16 vCPUs (Intel Xeon).", "r²SCAN single point with density of states (11 atoms, 72 k-points, 576-point k-mesh for the density of states): 19 s on 16 vCPUs (Intel Xeon).", "r²SCAN+SOC single point with density of states (11 atoms, 72 k-points, 576-point k-mesh for the density of states): 60 s on 16 vCPUs (Intel Xeon).", "Together these used 54 vCPU-minutes."]}}